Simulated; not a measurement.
{"formula": "BaPt3P3", "space_group": "Pm-3n", "property": "orbital make-up of the electronic states", "method": {"name": "r²SCAN, with Löwdin's projections of the states", "program": "our DFT code", "known_error": "In our tests on 61 crystals, our DFT code and VASP agreed within 0.05 eV on a centre and 1 point on a share nine times in ten, but another choice of orbitals often changes a share by 10 to 60% of itself, and typically moves a centre by 0.1 eV, or by 0.3 for an early metal's d and 0.7 for a metal's p."}, "notes": ["Our DFT code projects the states on free atoms' orbitals, made orthogonal by Löwdin's method, and our own script averages over energy, so counts and shares are approximate.", "A shell's centre is the mean energy of the middle 80% of its filled states, over all its element's atoms, and its marks are the means around their 10% and 90% points. Its count includes its share of the bonds, so a formally empty shell has one too.", "Energies are from the Fermi level, and states are counted down to −12 eV, or −17 for Ba 5p and P 3p. A shell may have gaps between its marks, so its centre is a mean and needn't be a level. Weight in a distant band can pull a mark far out, and the centre too.", "Densities of states are of both spins, and are converged to about 5%, except beside narrow peaks and in dips. Those at the Fermi level are averaged over about 0.1 eV, so beside a steep edge they take in its tail.", "The rest of the states lies in shells that aren't named, such as most elements' outer s, or in no orbital, as between the atoms. Most metals' empty p shells aren't projected on, so their neighbours' counts and shares take in part of that weight.", "The empty d shell of Ba is projected on for the shares, and not for the counts.", "The d shell of Ba is wide enough to take in part of the neighbours' states, so its weight at the Fermi level can be too high.", "These states are calculated without spin–orbit coupling, which would split Ba 5p and Pt 5d."], "structure": {"cell": {"a": 6.611}, "sites": [["Ba", "2a", 0, 0, 0], ["Pt", "6c", 0.25, 0, 0.5], ["P", "6d", 0.25, 0.5, 0]], "relaxed_in": "r²SCAN", "starting_structure": "a calculated one from the Alexandria database"}, "values": {"filled_shells": {"Ba 5p": {"electrons_per_atom": 6.0, "centre_eV": -13.48, "lower_mark_eV": -13.8, "upper_mark_eV": -12.7}, "Pt 5d": {"electrons_per_atom": 8.8, "centre_eV": -4.15, "lower_mark_eV": -6.3, "upper_mark_eV": -1.7}, "P 3p": {"electrons_per_atom": 3.7, "centre_eV": -4.43, "lower_mark_eV": -7.0, "upper_mark_eV": -0.6}}, "states_at_the_fermi_level_per_eV_per_atom": 0.6, "mean_states_per_eV_per_atom_in_ranges_from_the_fermi_level": {"−1.5 to 0 eV": 0.56, "−0.3 to 0 eV": 0.63, "0 to 0.3 eV": 0.52, "0 to 1.5 eV": 0.34}, "shares_at_the_fermi_level_percent": {"P 3p": 40, "Pt 5d": 35, "Ba 5d": 8, "the rest": 16}, "states_at_the_fermi_level_per_eV_per_atom_of_its_element": {"Ba 5d": 0.36, "Pt 5d": 0.5, "P 3p": 0.57}}, "ground_state": {"method": "r²SCAN", "program": "our DFT code", "energy_above_hull_meV_per_atom": 96, "magnetic_order": "none"}, "notes_on_the_results": {"notes": ["Within 1.5 eV of the Fermi level the density of states, per eV and atom and averaged over about 0.1 eV, is highest (0.67) at −0.25 eV. It stays above half of that from −2.78 to +0.38 eV, which reaches beyond those 1.5 eV. Within 1.5 eV of the Fermi level it is lowest (0.15) at +1.30 eV."]}, "run_times": {"this_property": ["Our DFT code, r²SCAN single point with density of states, 2 runs (14 atoms, 6×6×6 k-mesh, 10×10×10 k-mesh for the density of states): 13 to 18 s each on 16 vCPUs (AMD EPYC).", "Of these, the runs added for the analysis of the shells (methods run: r²SCAN) used 4.8 vCPU-minutes.", "Of these, the runs added for the analysis of the Fermi level (methods run: r²SCAN) used 3.5 vCPU-minutes.", "A calculation may also rest on runs that weren't added for it."]}}